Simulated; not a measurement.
{"material": "amorphous Zn₇₄In₁₃W₁₃ oxide", "nominal_atomic_percent": {"In": 5.59, "O": 56.99, "W": 5.59, "Zn": 31.83}, "how_its_cells_were_made": "The learned potential PET-MAD-S 1.6 cooled 6 melts of about 100 atoms (starting temperature 2200 to 2500 K) at 49 to 56 K/ps, with its pressure corrected to DFT's, to 45% of their starting temperature, and then to 300 K in a few ps. VASP, in r²SCAN+rVV10 without spin, then relaxed each glass's atoms and volume at 0 K. Springs kept the hot anions from pairing. So fast a quench leaves more disorder than a real glass has, and the composition may really crystallise or unmix.", "cell": "Number 1 of 6. One cell's values scatter about the glass's.", "atoms_in_the_cell": {"In": 6, "O": 55, "W": 5, "Zn": 31}, "structure": {"method": "A learned potential's quench, last relaxed in r²SCAN+rVV10 by our DFT code.", "cubic_cell_side_angstrom": 10.596, "positions_angstrom": {"In": [[7.81, 9.24, 5.78], [2.06, 0.96, 5.52], [8.7, 6.09, 3.47], [0.16, 3.64, 2.95], [1.87, 4.15, 10.39], [5.11, 0.51, 6.6]], "O": [[2.64, 7.55, 7.44], [1.78, 2.51, 4.01], [5.32, 5.08, 7.78], [8.14, 1.78, 10.37], [4.0, 8.65, 3.96], [0.01, 8.28, 7.61], [2.41, 5.98, 9.44], [5.11, 1.62, 0.72], [6.2, 4.04, 2.08], [0.56, 5.84, 7.11], [0.11, 5.44, 4.05], [0.11, 3.18, 9.68], [1.53, 9.79, 4.54], [2.73, 10.49, 1.55], [8.59, 7.11, 1.6], [0.6, 1.37, 6.82], [3.19, 7.11, 1.98], [0.98, 8.14, 10.14], [0.76, 5.09, 1.34], [2.98, 4.53, 6.14], [6.29, 10.46, 4.95], [4.03, 4.81, 3.21], [5.61, 1.84, 8.12], [6.11, 9.52, 1.69], [6.49, 10.15, 9.78], [3.87, 2.02, 5.89], [3.25, 10.13, 6.69], [6.6, 2.68, 5.52], [9.03, 7.68, 4.91], [2.45, 6.79, 4.46], [5.85, 6.95, 2.84], [10.19, 6.02, 9.45], [8.91, 4.37, 2.24], [7.56, 7.62, 7.23], [0.11, 1.79, 2.0], [9.22, 10.49, 4.72], [2.83, 2.84, 8.88], [7.51, 5.17, 4.96], [0.56, 8.23, 2.52], [4.69, 4.15, 10.57], [4.96, 6.53, 5.36], [4.61, 2.1, 3.21], [0.54, 0.35, 9.55], [2.78, 3.13, 1.41], [9.27, 10.21, 1.25], [7.64, 1.57, 2.48], [5.67, 9.19, 7.55], [9.38, 3.02, 4.81], [3.62, 9.09, 10.06], [8.64, 8.58, 9.56], [8.29, 10.38, 7.54], [8.55, 2.54, 7.38], [6.19, 7.33, 9.92], [7.85, 4.61, 10.2], [8.48, 4.99, 7.21]], "W": [[4.69, 3.21, 1.7], [4.26, 6.6, 3.66], [8.1, 3.61, 5.87], [0.89, 6.93, 8.59], [6.96, 8.64, 8.91]], "Zn": [[6.42, 1.68, 3.87], [9.17, 4.06, 8.86], [9.94, 9.81, 8.59], [1.42, 5.38, 5.45], [1.13, 1.97, 8.5], [4.58, 10.26, 0.72], [4.52, 2.29, 9.61], [9.46, 1.04, 6.29], [4.06, 3.39, 7.33], [9.38, 5.5, 0.63], [2.04, 1.5, 2.32], [7.77, 3.19, 1.15], [5.54, 9.53, 3.46], [2.37, 9.05, 2.82], [6.52, 6.04, 6.54], [3.07, 7.32, 0.12], [6.12, 5.07, 9.57], [7.42, 1.38, 8.65], [10.41, 8.94, 4.18], [3.75, 9.01, 8.18], [10.01, 1.42, 0.2], [3.75, 6.05, 7.09], [1.31, 6.44, 2.63], [7.44, 0.26, 0.93], [9.96, 8.47, 0.97], [2.65, 8.52, 5.61], [3.47, 3.42, 4.54], [1.82, 9.92, 10.5], [9.35, 6.73, 6.68], [6.78, 7.7, 1.28], [9.33, 0.68, 2.92]]}}, "density": {"method": "The volume that VASP's r²SCAN+rVV10 gave after the learned potential's quench.", "known_error": "It was 4% from the measured density (root mean square) in 45 oxide glasses and dense films.", "g_per_cm3": 6.3}, "thermal_conductivity": {"method": "Calculated by the harmonic theory of Allen and Feldman, in r²SCAN+rVV10 without spin, by our plane-wave PAW DFT code. That relaxed the cell's atoms again at its volume, to 0.003 eV/Å, and found its force constants by perturbation theory, at 500 eV and Γ. They were interpolated to 4×4×4 wavevectors, with the long-ranged forces of the Born charges. A mode's diffusivity sums its couplings to the others by the heat flux, and we gave that sum's delta function a Gaussian's standard deviation of 0.96 meV, which is four spacings of the lower half of the modes. The modes have Bose–Einstein statistics, and the structure is frozen at every temperature. Anharmonicity, the long free paths of sound waves, any electrons' heat and a film's interfaces are left out.", "known_error": "It usually reads low, and it failed its check on films. For about 55 bulk oxide glasses at room temperature, it gave a median 0.8 of the measured value, and 0.65 to 1.1 for eight in ten. About a quarter of those were measured as diffusivities, which we multiplied by our own heat capacities. For 19 oxide and nitride films the median was 0.8 too, but that range was 0.5 to 1.6, and it predicted the changes between one laboratory's films no better than assuming none. In–Zn and In–Ga–Zn oxides read 0.45 to 0.75, and no oxide of Hf or Zr could be checked. Other temperatures are nearly unchecked, and the cold values can be much lower still, as Si₃N₄'s was at 100 K.", "at_300_k_w_per_m_k": 0.753, "along_x_y_and_z_at_300_k_w_per_m_k": [0.692, 0.786, 0.781], "by_temperature_w_per_m_k": {"100 K": 0.434, "150 K": 0.563, "200 K": 0.651, "250 K": 0.711, "300 K": 0.753, "400 K": 0.803, "500 K": 0.83, "600 K": 0.846}}, "dielectric_response": {"method": "Perturbation theory in r²SCAN+rVV10 by our DFT code, on a shifted 2×2×2 mesh, with the ions' part from the harmonic modes at Γ. One soft mode can dominate that part in a cell.", "known_error": "These weren't themselves checked against measurements. In 356 oxide cells both constants were a median 2% above those of a method in VASP, whose static constant erred by about 25% against measured oxides. That one was 1.6 to 1.8 times too high for five of nine films with much La or Zr, and only 0.4 to 0.6 of the four highest measured constants, those of Nb₂O₅, SrTa₂O₆, LaLuO₃ and a bismuth borate.", "electronic_dielectric_constant": 4.41, "static_dielectric_constant": 17.7, "mean_born_charges_e": {"In": 3.3, "O": -2.15, "W": 6.14, "Zn": 2.18}}, "run_times": ["r²SCAN+rVV10 relaxation, perturbation theory with a field and Allen–Feldman sums in our DFT code (97 atoms): 413 s on 16 vCPUs (AMD EPYC)."]}